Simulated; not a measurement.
{"formula": "RbGdMgSe3", "space_group": "Cmcm", "property": "refractive index and optical absorption", "method": {"name": "r²SCAN+rVV10 by independent particles, moved to HSE06's gap, without excitons, local fields, phonons or spin–orbit coupling", "program": "dft", "known_error": "We have no test on magnets, and in our tests on 54 other crystals with direct gaps over 1.2 eV, it missed the refractive index measured below the gap by 3% on average."}, "notes": ["In a magnet one shift for all transitions is crude, and those within an ion's own shell, which colour many such crystals, are missing. r²SCAN+rVV10 misplaces the f levels of Gd, so the transitions from or to them are unreliable.", "The onsets share the error of HSE06's gap. In our tests on 150 semiconductors to which it gave 1 to 4 eV, HSE06 missed the measured gap by 0.3 eV on average, and was up to about 1 eV too narrow in ionic ones.", "The remaining notes are on the crystal's structure and ground state.", "The gap in r²SCAN+rVV10 is typically 20 to 30% too narrow, by our tests.", "r²SCAN+rVV10 can choose the wrong magnetic order, or give one to a crystal that really has none."], "values": {"refractive_index_at_long_wavelengths": 2.19, "electronic_permittivity": 4.79, "refractive_index_at_589_nm": 2.3, "refractive_index_at_589_nm_by_polarisation": {"along a": 2.36, "along b": 2.22, "along c": 2.32}, "birefringence_at_long_wavelengths": 0.109, "birefringence_at_589_nm": 0.142, "abbe_number": 14, "onset_of_direct_absorption_at_1_per_μm_eV": 3.49, "onset_above_band_gap_eV": 0.21, "onset_of_direct_absorption_at_10_per_μm_eV": 3.62, "direct_absorption_at_589_nm_per_μm": 0, "efficiency_of_an_ideal_solar_cell_0.5_μm_thick_by_direct_absorption_percent": 1.3}, "structure": {"cell": {"a": 4.254, "b": 15.002, "c": 11.187}, "sites": [["Rb", "4c", 0, 0.2583, 0.25], ["Gd", "4a", 0, 0, 0], ["Mg", "4c", 0, 0.5388, 0.25], ["Se", "4c", 0, 0.9401, 0.25], ["Se", "8f", 0, 0.375, 0.5567]], "relaxed_in": "r²SCAN+rVV10", "starting_structure": "a calculated one from the Alexandria database"}, "ground_state": {"method": "r²SCAN+rVV10", "program": "dft", "energy_above_hull_meV_per_atom": 40, "magnetic_order": "antiferromagnetic"}, "notes_on_the_results": {"notes": ["Every transition is moved up by 0.64 eV, which makes the least direct gap 3.40 eV, as in HSE06. The band gap in HSE06 is 3.28 eV, and without phonons nothing is absorbed between the two.", "The transition across r²SCAN+rVV10's least direct gap is forbidden or nearly so: its Kane energy 2|p|²/m is under 0.01 eV. The first transition at that point whose mean Kane energy is 1 eV or more lies 0.37 eV higher.", "The polarisations' onsets lie close together: their spread, from where one reaches 1 per μm to where all do, is 0.04 eV.", "Up to 10 eV, the mean ε₂, smoothed by 0.1 eV, has peaks of 5.6 at 4.7 eV, 5.6 at 5.4 eV and 7.8 at 6.8 eV."]}, "run_times": {"this_property": ["HSE06 single point with band energies (24 atoms, 12 k-points, bands at 7 k-points, spin-polarised): 79 s on 32 vCPUs (Intel Xeon).", "r²SCAN+rVV10 single point with independent-particle optics (24 atoms, 72 k-points, 343 bands, k·p interpolation between the k-points, spin-polarised): 6.9 min on 16 vCPUs (Intel Xeon).", "r²SCAN+rVV10 single point with independent-particle optics (24 atoms, 72 k-points, 1 k-point for the optics, 101 empty bands, spin-polarised): 3.6 min on 16 vCPUs (Intel Xeon).", "Together these used 3.5 vCPU-hours."]}}